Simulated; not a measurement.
{"formula": "In2As", "space_group": "P-3m1", "property": "optical response and colour of a metal", "method": {"name": "r²SCAN+rVV10", "program": "dft", "known_error": "In our tests on 21 metals, its reflectance near 633 nm missed the measured one by 4 percentage points in the median, but by 19 to 28 in copper, TiN and AuAl₂, and in an earlier test by 38 in VN."}, "notes": ["The spectrum is that of independent particles, without local fields or spin–orbit coupling. The free electrons' damping isn't calculated, but taken as 0.1 eV. The transitions between bands are smeared by 0.1 eV, and their lifetimes, which would smooth peaks and dips, are left out.", "A reflectance is a flat surface's at normal incidence, and the colour is that of its mirror reflection in daylight. They and ε are means over polarisations. The film is free-standing and has that mean ε, and the sunlight is AM1.5G. The sphere is far smaller than the wavelength, and a value for a range is a mean over photon energy.", "The lowest plasmon is taken as the first energy at which ε₁ rises through zero with an ε₂ under 2, or under 5 if that zero is sharp. The strongest peak of energy loss can lie far higher. Over 8 eV ε₁ often grazes zero, so the plasmon can be many eV wide, and another zero could have counted. Its energy hasn't been tested against measurement."], "values": {"unscreened_plasma_energy_of_free_electrons_eV": 5.76, "least_unscreened_plasma_energy_over_polarisations_eV": 4.95, "polarisation_of_plasmon_and_onset": "across c", "lowest_plasmon_eV": 13.13, "interband_onset_eV": 0.45, "reflectance_percent": {"450 nm": 70, "550 nm": 64, "633 nm": 64, "650 nm": 65}, "permittivity_at_633_nm": {"ε1": -2.8, "ε2": 37}, "interband_ε2": {"0.5 eV": 4.8, "0.75 eV": 12, "1 eV": 20, "1.25 eV": 20, "1.5 eV": 29, "2 eV": 36, "3 eV": 19, "5 eV": 4.5}, "plasmonic_quality_−ε1/ε2_at_633_nm": 0.08, "colour_CIELAB": {"L*": 84, "a*": 1, "b*": -4, "C*": 4}, "sunlight_absorbed_by_an_opaque_piece_percent": 36, "daylight_through_a_10_nm_film_percent": 11, "width_of_hyperbolic_range_eV": 0.0, "absorption_of_a_small_sphere_in_water_um2_per_um3": {"400 to 700 nm": 8.7, "700 to 1350 nm": 3.9}, "mean_interband_ε2_from_800_to_2500_nm": 18}, "structure": {"cell": {"a": 4.058, "c": 5.235}, "sites": [["In", "2d", "1/3", "2/3", 0.2969], ["As", "1a", 0, 0, 0]], "relaxed_in": "r²SCAN+rVV10", "starting_structure": "a calculated one from the Alexandria database"}, "ground_state": {"method": "r²SCAN+rVV10", "program": "dft", "energy_above_hull_meV_per_atom": 68, "magnetic_order": "none"}, "notes_on_the_results": {"notes": ["The free electrons' plasma energy is 5.76 eV (6.1 across c and 5.0 along c). The plasmon is given for light polarised across c, where the crystal conducts best. That polarisation's ε₁ first rises through zero at 1.10 eV, but with an ε₂ of 24 that is too damped to count as a plasmon. The lowest zero that is sharp, or has little loss, is the plasmon at 13.13 eV.", "Up to 8 eV, the mean ε₂ of the transitions between bands has a local peak of 47 at 1.8 eV. For light polarised across c, the ε₂ of the transitions between bands first reaches 1 at 0.45 eV. A clear window, in which it stays under 1 just above the plasmon, is looked for only where the plasmon lies under 5 eV.", "At 633 nm, depending on the polarisation, it reflects 63% across c and 66% along c, a contrast of 3 points.", "Between 0.5 and 5 eV, a small sphere of it in water absorbs with its most prominent peak at 1.20 eV, where its cross-section for each volume is 4.5 μm² per μm³ and ε is 3.1 + 22i for the polarisation that absorbs most. By 5 eV that cross-section has risen further, to 104. The sphere's plasmon needs ε₁ near −3.5 and a small ε₂.", "From 0.83 eV to 1.09 eV, ε₁ is negative for one polarisation and positive for another. But to count as hyperbolic it has to be larger in size than ε₂ in both, and no such range is 0.05 eV wide. Within that stretch it comes nearest at 0.93 eV, where ε is −5.1 + 20i across c and 6.4 + 24i along c."]}, "run_times": {"this_property": ["r²SCAN+rVV10 single point with independent-particle optics (3 atoms, 972 k-points, 43 bands, k·p interpolation between the k-points): 35 s on 4 vCPUs (AMD EPYC)."]}}